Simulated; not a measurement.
{"formula": "Hg2SnGeAs4", "space_group": "I-4", "property": "optical response and colour of a metal", "method": {"name": "r²SCAN+rVV10", "program": "dft", "known_error": "In our tests on 21 metals, its reflectance near 633 nm missed the measured one by 4 percentage points in the median, but by 19 to 28 in copper, TiN and AuAl₂, and in an earlier test by 38 in VN."}, "notes": ["The spectrum is that of independent particles, without local fields or spin–orbit coupling. The free electrons' damping isn't calculated, but taken as 0.1 eV. The transitions between bands are smeared by 0.1 eV, and their lifetimes, which would smooth peaks and dips, are left out.", "A reflectance is a flat surface's at normal incidence, and the colour is that of its mirror reflection in daylight. They and ε are means over polarisations. The film is free-standing and has that mean ε, and the sunlight is AM1.5G. The sphere is far smaller than the wavelength, and a value for a range is a mean over photon energy. The dip is the lowest clear local minimum from 390 to 750 nm, and its place is only rough."], "caution": "Some of these results are doubtful; see the notes after them.", "values": {"unscreened_plasma_energy_of_free_electrons_eV": null, "polarisation_of_plasmon_and_onset": "none, as they are those of the mean ε", "lowest_plasmon_eV": null, "interband_onset_eV": null, "reflectance_percent": {"450 nm": 40, "550 nm": 37, "633 nm": 41, "650 nm": 42}, "permittivity_at_633_nm": {"ε1": 7.2, "ε2": 13}, "dip_in_reflectance": {"wavelength_nm": 540, "reflectance_percent": 37}, "interband_ε2": {"0.5 eV": 5.1, "0.75 eV": 5.6, "1 eV": 7.4, "1.25 eV": 14, "1.5 eV": 20, "2 eV": 13, "3 eV": 14, "5 eV": 10}, "colour_CIELAB": {"L*": 68, "a*": 4, "b*": -2, "C*": 4}, "sunlight_absorbed_by_an_opaque_piece_percent": 57, "daylight_through_a_10_nm_film_percent": 36, "width_of_hyperbolic_range_eV": 0.0, "absorption_of_a_small_sphere_in_water_um2_per_um3": {"400 to 700 nm": 11, "700 to 1350 nm": 3.3}, "mean_interband_ε2_from_800_to_2500_nm": 10}, "structure": {"cell": {"a": 6.029, "c": 11.682}, "sites": [["Hg", "2a", 0, 0, 0], ["Hg", "2c", 0, 0.5, 0.25], ["Sn", "2b", 0, 0, 0.5], ["Ge", "2d", 0, 0.5, 0.75], ["As", "8g", 0.2351, 0.2639, 0.6306]], "relaxed_in": "r²SCAN+rVV10", "starting_structure": "a calculated one from the Open Quantum Materials Database"}, "ground_state": {"method": "r²SCAN+rVV10", "program": "dft", "energy_above_hull_meV_per_atom": 38, "magnetic_order": "none"}, "notes_on_the_results": {"notes": ["In this method it is a semimetal, whose few free carriers depend on how the Fermi level is smeared. Their plasma energy comes out about 0.2 eV, which is too rough to count as a value, and the plasmon gets none either.", "Up to 8 eV, the mean ε₂ of the transitions between bands has local peaks of 20 at 1.5 eV, 15 at 3.1 eV and 15 at 3.9 eV. It is already over 1 at 0.3 eV, the lowest energy that is looked at, so no onset is given.", "At 633 nm, depending on the polarisation, it reflects 43% across c and 38% along c, a contrast of 5 points.", "The absorption of a small sphere of it in water has no strong, clear peak between 0.5 and 5 eV, but rises to 52 μm² per μm³ by 5 eV. The sphere's plasmon needs ε₁ near −3.5 and a small ε₂.", "From 4.15 eV to 4.28 eV, ε₁ is negative for one polarisation and positive for another, and that is the widest of several such stretches. But to count as hyperbolic it has to be larger in size than ε₂ in both, and no such range is 0.05 eV wide. Within that stretch it comes nearest at 4.21 eV, where ε is 0.74 + 15i across c and −0.71 + 13i along c.", "The remaining notes are on the crystal's structure and ground state.", "The ground state's bands, in r²SCAN+rVV10, touch or overlap only slightly, and that functional can close a real gap."]}, "run_times": {"this_property": ["r²SCAN+rVV10 single point with independent-particle optics (8 atoms, 144 k-points, 59 empty bands): 26 min on 4 vCPUs (AMD EPYC)."]}}